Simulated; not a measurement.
{"material": "amorphous SiO₂/largely crystalline HfO₂ with an oxide layer of 50% Nb and 50% Sn", "family": "dipole layers between amorphous silica and largely crystalline hafnia", "design": {"dopant": "Sn", "codopant": "Nb", "share": 50}, "added_cations_1e14_per_cm2": {"Nb": 3.63, "Sn": 3.63}, "method": "Learned potentials made this structure. NEP89 quenched the two films, and PET-MAD relaxed them, and then, with every mass set to 25 u, melted the middle of the stack at 5000 K, held it at 3200 K for 4.5 ps, cooled it to 1400 K in 9 ps and then to 100 K, and relaxed it. r²SCAN at 500 eV (PAW, Γ point, dipole correction) then relaxed it for up to 12 steps, towards 0.12 eV/Å. Atoms tagged 0 stayed where the potentials put them, and those tagged 2 moved as one body. The undoped stacks' and crystalline oxides' values were calculated beforehand in the DFT code, with the same PAW files. A threshold shift is the vacuum step of a blank, which is the same stack with a layer of HfO₂, less this stack's.", "check_against_measurements": "This method missed its check: for six elements, differences between mean shifts were 0.32 V off, where 0.25 was allowed and predicting no change gives 0.44. That supports a large change's direction, and not its size. The other quantities are unchecked. No measured shift was compared for Nb. No measured shift was compared for Sn.", "limits": "There is no silicon channel, gate metal or fixed charge, and the layer was put at the interface by hand. The potentials have no explicit long-range electrostatics. PET-MAD's energies favour large dipoles more than r²SCAN's do, so it probably exaggerates differences between layers. The slab's free faces can set its gap. The melt's height is fixed by an assumed volume for each oxide, which the added thickness mostly repeats.", "note": "This is one small glass. Its step scatters from glass to glass by 0.6 to 1.2 V, depending on the layer, so only the mean of many is a prediction. A state's shares are as the DFT code divides it among the atoms, and another division would give other shares.", "zero_of_the_shifts": "The blank only adds HfO₂ to HfO₂, which should shift nothing, yet its vacuum step lies 0.26 ± 0.05 V from that of the stack with no layer, for an unknown cause. So the zero of these shifts is unsure by about that much, and those from the blank were mostly more negative than the measured ones. This layer's mean shift is negative from the blank and positive from the stack with no layer, so the calculation doesn't show which way it moves a threshold.", "threshold_shift_of_all_cells_V": {"mean": -0.095, "standard_error": 0.073, "cells": 119, "mean_from_the_stack_with_no_layer": 0.182}, "r2SCAN": {"vacuum_step_hafnia_less_silica_eV": -2.172, "slab_gap_eV": 3.171, "highest_filled_state_shares": {"Si": 0.03, "O": 0.95, "Hf": 0.01, "Sn": 0.01, "Nb": 0.0}, "lowest_empty_state_shares": {"Si": 0.0, "O": 0.32, "Hf": 0.07, "Sn": 0.01, "Nb": 0.59}, "threshold_shift_V": 0.556, "largest_force_left_eV_per_angstrom": 0.054, "dopants": {"Nb": {"effective_coordination_number": 4.79, "oxygen_bond_angstrom": 1.929, "share_of_its_oxygens_on_Si": 0.16, "share_of_its_oxygens_on_Hf": 0.58}, "Sn": {"effective_coordination_number": 4.84, "oxygen_bond_angstrom": 2.013, "share_of_its_oxygens_on_Si": 0.25, "share_of_its_oxygens_on_Hf": 0.45}}, "Si_O_Si_bridges": 44, "oxygens_on_one_Si": 8, "O_O_bonds": 0}, "structure_from_the_learned_potentials": {"cell_angstrom": [10.5, 10.5, 30.0], "elements": "Si O Si O O O O O O Si O O O O Si Si O Si O Si O O O O Si O Si Si O O Si O O Si Si Si O O O Si O Si O O O Si Si Si Si O O O O O O O O O O O Si Si O O Si O O Si O O O O Hf O O O O O O O O O O O Hf Hf Hf O Hf O O O O O Hf Hf O O Hf O Hf O O O Hf O O O O Hf Hf O O Hf O O O O Hf Hf O O Hf Hf O O Hf O O Hf O O O Hf Hf O O O Hf O Hf O Hf O O Sn O O O Nb O Nb Sn O O O O O O Sn O O O O Sn O Nb Nb O O", "tags": "11101010110010101110000110000110000010011010110111100110111000100001110011112122211211121222111221212222121122212221211121121112211112211221222211111111111111111111111111", "positions_angstrom": [[4.045, 9.831, 11.784], [0.078, 0.86, 10.667], [1.77, 6.49, 13.565], [9.895, 1.526, 6.42], [5.65, 4.431, 13.158], [2.95, 8.216, 5.697], [6.299, 3.231, 18.259], [3.954, 6.67, 9.122], [7.631, 2.702, 12.958], [10.356, 0.712, 12.307], [7.539, 0.433, 5.651], [5.524, 9.154, 5.622], [1.49, 7.029, 12.064], [8.316, 4.594, 8.063], [6.762, 8.988, 10.98], [4.426, 3.384, 8.945], [9.225, 1.191, 15.191], [7.198, 4.604, 9.279], [1.955, 2.569, 10.582], [0.412, 2.685, 6.962], [1.203, 8.597, 7.609], [1.874, 0.763, 8.587], [1.94, 2.366, 6.546], [7.416, 6.08, 9.919], [8.172, 6.424, 11.315], [10.326, 4.081, 6.398], [7.068, 9.426, 6.093], [8.041, 10.284, 8.692], [0.317, 2.795, 8.591], [5.907, 8.174, 9.882], [1.976, 9.352, 13.877], [9.375, 7.399, 7.643], [2.1, 6.208, 7.192], [9.219, 7.242, 6.025], [4.06, 9.236, 6.352], [2.875, 1.327, 7.397], [0.909, 10.09, 12.925], [3.12, 4.274, 8.617], [8.546, 5.795, 5.7], [7.03, 3.993, 12.288], [5.664, 9.713, 11.922], [1.636, 7.568, 6.419], [7.772, 7.949, 11.698], [5.764, 4.244, 8.592], [7.165, 3.702, 10.659], [3.279, 2.443, 11.49], [8.265, 1.59, 6.528], [4.408, 8.204, 9.333], [0.608, 6.828, 10.726], [4.467, 3.038, 10.545], [7.607, 10.131, 10.209], [0.289, 7.352, 5.492], [3.415, 0.221, 6.353], [9.743, 6.124, 11.146], [3.553, 9.049, 10.438], [9.588, 9.929, 8.356], [7.792, 5.415, 12.509], [3.614, 0.878, 11.778], [8.858, 0.221, 12.603], [7.849, 1.303, 8.107], [10.303, 8.498, 8.406], [2.657, 5.803, 8.666], [1.452, 5.912, 9.719], [7.112, 9.356, 7.725], [8.732, 4.411, 6.519], [4.313, 8.902, 7.903], [8.168, 8.371, 5.491], [0.996, 1.708, 9.621], [2.399, 10.229, 15.163], [0.154, 8.178, 9.954], [4.19, 2.051, 8.043], [7.878, 3.098, 6.026], [4.131, 10.084, 19.154], [6.452, 10.112, 14.517], [0.84, 5.949, 20.831], [2.792, 9.055, 20.244], [0.747, 4.297, 24.508], [4.383, 3.328, 20.15], [4.248, 4.298, 24.508], [0.748, 9.547, 24.508], [9.5, 1.888, 22.499], [4.242, 0.793, 20.881], [6.933, 8.803, 17.277], [7.748, 9.546, 24.508], [7.468, 9.869, 18.861], [4.404, 4.351, 18.209], [6.116, 7.04, 20.354], [4.249, 9.546, 24.508], [2.437, 7.11, 20.363], [5.999, 9.863, 22.688], [5.997, 1.89, 22.499], [9.499, 9.863, 22.688], [8.005, 8.184, 19.838], [4.116, 2.462, 17.259], [0.513, 4.358, 18.139], [2.497, 8.396, 24.079], [4.245, 7.106, 24.446], [3.452, 6.499, 18.523], [9.499, 3.146, 24.081], [1.087, 7.741, 18.577], [4.249, 5.731, 22.978], [7.75, 4.297, 24.509], [7.751, 7.104, 24.449], [4.25, 1.856, 24.455], [9.633, 7.092, 20.344], [2.498, 4.615, 22.69], [6.068, 7.087, 14.652], [0.14, 3.305, 16.545], [9.499, 4.61, 22.686], [5.999, 3.146, 24.082], [9.499, 8.395, 24.079], [9.522, 0.223, 18.915], [0.748, 7.104, 24.452], [4.25, 0.484, 22.983], [2.493, 7.142, 22.494], [5.556, 8.781, 19.621], [0.749, 1.856, 24.454], [7.69, 0.624, 20.786], [9.633, 1.574, 17.0], [1.031, 9.846, 19.192], [2.5, 1.894, 22.5], [1.502, 7.859, 14.475], [9.464, 1.834, 20.34], [2.498, 3.148, 24.083], [0.821, 0.8, 20.792], [4.25, 6.273, 20.896], [2.432, 2.436, 20.32], [6.0, 4.614, 22.69], [5.999, 7.139, 22.496], [5.96, 2.079, 20.447], [7.818, 5.895, 20.871], [0.558, 3.199, 20.062], [9.128, 2.967, 18.53], [7.75, 0.481, 22.981], [0.748, 5.733, 22.978], [0.196, 2.165, 12.975], [7.712, 3.168, 20.64], [7.748, 1.854, 24.45], [0.75, 0.483, 22.982], [4.717, 4.918, 16.197], [7.751, 5.73, 22.979], [9.502, 7.139, 22.497], [5.998, 8.396, 24.078], [2.5, 9.867, 22.691], [7.654, 0.921, 17.327], [5.702, 8.821, 15.757], [2.605, 1.071, 18.852], [0.922, 5.168, 13.963], [1.46, 5.805, 16.845], [2.688, 0.902, 16.625], [3.35, 6.12, 13.741], [5.938, 1.724, 16.938], [7.69, 1.05, 13.997], [6.095, 5.627, 18.886], [4.679, 0.106, 16.747], [3.018, 3.238, 12.864], [0.238, 8.67, 20.62], [2.686, 9.398, 17.735], [3.363, 9.108, 13.062], [7.787, 4.496, 19.153], [5.844, 0.738, 18.937], [9.436, 5.619, 18.752], [2.449, 3.975, 18.719], [3.975, 7.772, 16.07], [1.394, 3.258, 14.017], [0.859, 0.542, 17.217], [2.459, 7.335, 17.169], [4.991, 5.618, 14.496], [6.412, 2.249, 15.301], [2.282, 2.306, 15.488]]}, "structure_after_r2SCAN": {"cell_angstrom": [10.5, 10.5, 30.0], "elements": "Si O Si O O O O O O Si O O O O Si Si O Si O Si O O O O Si O Si Si O O Si O O Si Si Si O O O Si O Si O O O Si Si Si Si O O O O O O O O O O O Si Si O O Si O O Si O O O O Hf O O O O O O O O O O O Hf Hf Hf O Hf O O O O O Hf Hf O O Hf O Hf O O O Hf O O O O Hf Hf O O Hf O O O O Hf Hf O O Hf Hf O O Hf O O Hf O O O Hf Hf O O O Hf O Hf O Hf O O Sn O O O Nb O Nb Sn O O O O O O Sn O O O O Sn O Nb Nb O O", "tags": "11101010110010101110000110000110000010011010110111100110111000100001110011112122211211121222111221212222121122212221211121121112211112211221222211111111111111111111111111", "positions_angstrom": [[4.077, 9.854, 11.728], [0.15, 0.805, 10.631], [1.841, 6.408, 13.49], [9.895, 1.526, 6.42], [5.716, 4.201, 13.024], [2.95, 8.216, 5.697], [6.504, 3.169, 18.063], [3.954, 6.67, 9.122], [7.827, 2.593, 12.86], [10.468, 0.594, 12.252], [7.539, 0.433, 5.651], [5.524, 9.154, 5.622], [1.519, 7.037, 12.039], [8.316, 4.594, 8.063], [6.774, 8.95, 10.964], [4.426, 3.384, 8.945], [9.354, 0.954, 15.008], [7.208, 4.57, 9.26], [1.966, 2.585, 10.567], [0.412, 2.685, 6.962], [1.203, 8.597, 7.609], [1.874, 0.763, 8.587], [1.94, 2.366, 6.546], [7.404, 6.023, 9.951], [8.172, 6.373, 11.333], [10.326, 4.081, 6.398], [7.068, 9.426, 6.093], [8.041, 10.284, 8.692], [0.317, 2.795, 8.591], [5.912, 8.135, 9.879], [2.085, 9.244, 13.776], [9.375, 7.399, 7.643], [2.1, 6.208, 7.192], [9.219, 7.242, 6.025], [4.06, 9.236, 6.352], [2.875, 1.327, 7.397], [0.988, 9.922, 12.83], [3.12, 4.274, 8.617], [8.546, 5.795, 5.7], [7.143, 3.853, 12.205], [5.695, 9.778, 11.845], [1.636, 7.568, 6.419], [7.719, 7.882, 11.731], [5.764, 4.244, 8.592], [7.253, 3.598, 10.583], [3.267, 2.458, 11.504], [8.265, 1.59, 6.528], [4.417, 8.198, 9.319], [0.608, 6.827, 10.715], [4.466, 3.034, 10.548], [7.645, 10.074, 10.207], [0.289, 7.352, 5.492], [3.415, 0.221, 6.353], [9.751, 6.131, 11.169], [3.571, 9.087, 10.389], [9.588, 9.929, 8.356], [7.834, 5.302, 12.489], [3.596, 0.883, 11.804], [8.975, 0.054, 12.481], [7.849, 1.303, 8.107], [10.303, 8.498, 8.406], [2.657, 5.803, 8.666], [1.446, 5.906, 9.715], [7.112, 9.356, 7.725], [8.732, 4.411, 6.519], [4.313, 8.902, 7.903], [8.168, 8.371, 5.491], [1.016, 1.716, 9.61], [2.509, 10.175, 15.015], [0.151, 8.176, 9.953], [4.19, 2.051, 8.043], [7.878, 3.098, 6.026], [4.321, 9.99, 18.942], [6.686, 9.84, 14.29], [1.048, 5.879, 20.575], [2.98, 8.97, 20.016], [0.957, 4.248, 24.246], [4.556, 3.272, 19.93], [4.458, 4.248, 24.246], [0.958, 9.497, 24.247], [9.71, 1.839, 22.237], [4.449, 0.733, 20.633], [7.075, 8.703, 17.1], [7.958, 9.496, 24.246], [7.655, 9.8, 18.655], [4.575, 4.309, 18.002], [6.336, 6.973, 20.1], [4.46, 9.497, 24.246], [2.643, 7.03, 20.106], [6.209, 9.814, 22.427], [6.207, 1.841, 22.237], [9.71, 9.814, 22.426], [8.207, 8.092, 19.582], [4.345, 2.392, 17.131], [0.696, 4.264, 17.811], [2.708, 8.346, 23.817], [4.455, 7.057, 24.184], [3.593, 6.425, 18.254], [9.709, 3.097, 23.819], [1.226, 7.67, 18.346], [4.459, 5.682, 22.716], [7.961, 4.248, 24.247], [7.961, 7.055, 24.187], [4.46, 1.807, 24.193], [9.858, 7.03, 20.071], [2.708, 4.566, 22.428], [6.196, 6.883, 14.484], [0.295, 3.228, 16.112], [9.71, 4.561, 22.424], [6.209, 3.097, 23.82], [9.71, 8.346, 23.818], [9.706, 0.155, 18.702], [0.959, 7.055, 24.191], [4.46, 0.435, 22.721], [2.703, 7.092, 22.233], [5.77, 8.739, 19.459], [0.96, 1.806, 24.192], [7.873, 0.568, 20.533], [9.803, 1.45, 16.753], [1.214, 9.781, 18.966], [2.71, 1.844, 22.238], [1.656, 7.766, 14.466], [9.67, 1.779, 20.08], [2.709, 3.099, 23.821], [1.031, 0.752, 20.546], [4.463, 6.196, 20.621], [2.62, 2.375, 20.069], [6.21, 4.564, 22.428], [6.21, 7.09, 22.235], [6.156, 2.032, 20.187], [8.033, 5.808, 20.602], [0.734, 3.127, 19.782], [9.35, 2.932, 18.202], [7.96, 0.432, 22.719], [0.958, 5.684, 22.717], [0.328, 2.007, 12.978], [7.944, 3.099, 20.36], [7.959, 1.805, 24.189], [0.96, 0.434, 22.72], [4.843, 4.793, 16.003], [7.961, 5.681, 22.717], [9.712, 7.09, 22.235], [6.209, 8.347, 23.816], [2.71, 9.818, 22.429], [7.841, 0.845, 17.148], [5.887, 8.642, 15.552], [2.823, 0.993, 18.625], [0.954, 5.129, 13.879], [1.596, 5.719, 16.622], [2.899, 0.826, 16.449], [3.424, 6.025, 13.609], [6.097, 1.625, 16.764], [7.799, 0.885, 13.819], [6.3, 5.574, 18.617], [4.851, 0.013, 16.546], [2.981, 3.247, 12.876], [0.422, 8.618, 20.395], [2.853, 9.3, 17.537], [3.477, 9.016, 12.983], [7.997, 4.439, 18.879], [6.022, 0.665, 18.707], [9.655, 5.538, 18.474], [2.608, 3.896, 18.445], [4.137, 7.696, 15.886], [1.362, 3.205, 14.09], [1.034, 0.491, 17.049], [2.576, 7.29, 16.908], [5.072, 5.454, 14.29], [6.506, 2.017, 15.069], [2.537, 2.264, 15.398]]}, "run_times": ["melt and quench of 2 cells with the learned potential PET-MAD, 64 runs (170 atoms): 2,131 to 8,545 s each on 4 vCPUs (AMD EPYC, Intel Xeon).", "r²SCAN relaxation, 128 runs (170 atoms): 104 to 881 s each on 16 vCPUs (AMD EPYC, Intel Xeon).", "HSE06 single point, 3 runs (170 atoms): 659 to 1,040 s each on 16 vCPUs (AMD EPYC, Intel Xeon)."]}